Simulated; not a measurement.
{"formula": "La5IrGe2", "space_group": "Pnma", "property": "relaxed structure and formation energy", "method": {"name": "r²SCAN", "program": "dft", "known_error": "On alloys and other crystals with few anions or none in our tests, it missed measured formation enthalpies by 0.05 eV per atom and volumes by 1.5% on average. Its competing phases and elements may have used any of our builds. Put on one zero, their energies agreed within 0.13 meV per atom in nine of ten, but about one magnetic run in fifty ended in another state."}, "notes": ["A learned potential took the relaxation's first steps, and DFT finished it. No distortion of lower symmetry was looked for, except any that an order of spins or orbitals brings, so the crystal may be unstable against one.", "The values with spin–orbit coupling rest on a further run, with no atom moved and the spins started along c. All the others leave it out.", "The hull is built from a list of measured and predicted phases of these elements, in the same method. Most of those were relaxed by a learned potential and then loosely by DFT, which in a few left the potential's cell as it was.", "In our tests the cohesive energies of 22 transition metals missed by 0.4 eV per atom on average, and a compound carries its elements' errors in proportion.", "The states at the Fermi level are averaged over about 0.1 eV.", "A label such as La1 counts that element's sites, in the structure's order.", "The formation energy is relative to double hcp La, fcc Ir and diamond Ge.", "Our list of phases has no other structure of this formula, so none was compared."], "caution": "Some of these results are doubtful; see the notes after them.", "values": {"formation_energy_eV_per_atom": -0.861, "energy_above_hull_meV_per_atom": 0, "cohesive_energy_eV_per_atom": 5.18, "band_gap_eV": 0.0, "states_at_fermi_level_per_eV_per_atom": 0.63, "unenhanced_sommerfeld_coefficient_mJ_per_K2_per_mol_of_atoms": 1.49, "density_g_per_cm3": 7.31, "volume_Å3_per_atom": 29.29, "magnetic_order": "ferromagnetic", "kind_of_order_is_decided_in_this_method": false, "net_moment_μB_per_formula_unit": 0.18, "formation_energy_with_spin_orbit_eV_per_atom": -0.857, "band_gap_with_spin_orbit_eV": 0.0, "states_at_fermi_level_with_spin_orbit_per_eV_per_atom": 0.61, "dimensions_of_bonding": 3, "is_polar": false, "nearest_neighbours_Å": {"La–Ir": 2.77, "La–Ge": 3.17}, "neighbours": {"La1": "4 Ge (2 at 3.17 and 2 at 3.20 Å), 1 Ir at 3.22 Å and 6 La at 3.53 to 3.79 Å", "La2": "1 Ir at 3.06 Å, 4 Ge (2 at 3.23 and 2 at 3.25 Å) and 7 La at 3.59 to 4.06 Å [1 more Ir at 4.04 Å]", "La3": "1 Ir at 3.04 Å, 4 Ge (2 at 3.25 and 2 at 3.28 Å) and 2 La at 3.72 Å", "La4": "2 Ir at 2.77 and 3.02 Å (106° apart), 3 Ge (1 at 3.35, 1 at 3.44 and 1 at 3.79 Å) and 9 La at 3.47 to 4.09 Å", "Ir": "7 La at 2.77 to 3.22 Å", "Ge": "9 La at 3.17 to 3.79 Å"}, "lowest_mixture_of_other_formulas": [{"formula": "La4Ge3", "space_group": "I-43d", "share_of_atoms": 0.583, "formation_energy_eV_per_atom": -0.974, "structure_is_by_analogy": true}, {"formula": "La7Ir3", "space_group": "P6_3mc", "share_of_atoms": 0.417, "formation_energy_eV_per_atom": -0.635, "structure_is_from": "the Materials Project"}], "energy_above_that_mixture_meV_per_atom": -28}, "structure": {"cell": {"a": 12.734, "b": 8.982, "c": 8.195}, "sites": [["La", "4c", 0.0004, 0.25, 0.0412], ["La", "4c", 0.215, 0.25, 0.3259], ["La", "4c", 0.293, 0.25, 0.846], ["La", "8d", 0.0706, 0.03, 0.6783], ["Ir", "4c", 0.4846, 0.25, 0.0664], ["Ge", "8d", 0.1716, 0.5056, 0.0542]], "relaxed_in": "r²SCAN", "before_relaxation": {"source": "a guess, made by putting other elements into another crystal's structure, and relaxing or resizing it with learned potentials", "space_group": "Pnma", "cell": {"a": 12.659, "b": 8.971, "c": 8.198}, "sites": [["La", "4c", 0.0014, 0.25, 0.0433], ["La", "4c", 0.2066, 0.25, 0.3371], ["La", "4c", 0.3003, 0.25, 0.8468], ["La", "8d", 0.0751, 0.0197, 0.6846], ["Ir", "4c", 0.4945, 0.25, 0.0362], ["Ge", "8d", 0.1717, 0.5058, 0.0588]]}}, "notes_on_the_results": {"notes": ["The relaxed crystal is itself among the listed phases, one built by analogy with a form of Ce₅IrGe₂.", "The magnetic order is undecided, since a rougher run with opposed spins, which are slight within the atomic spheres, ended near or below parallel spins and wasn't followed up. DFT often gives a metal weak moments that the real one lacks, so this one's may not be real."]}, "run_times": {"relaxation_and_ground_state": ["The learned potential PET-MAD, first guess at the structure, which DFT may not use (32 atoms): 14 s on 4 vCPUs (AMD EPYC).", "r²SCAN single point, 15 runs: from 22 s (32 atoms, 18 k-points, spin-polarised) to 11 min (64 atoms, 24 k-points, spin-polarised, light settings) on 16 vCPUs, summing to 28 min.", "r²SCAN relaxation (32 atoms, 54 k-points, spin-polarised, 8 steps): 10 min on 16 vCPUs (Intel Xeon).", "r²SCAN single point with band energies (32 atoms, 96 k-points, bands at 72 k-points, spin-polarised): 7.2 min on 16 vCPUs (Intel Xeon).", "r²SCAN single point with density of states (32 atoms, 24 k-points, 192-point k-mesh for the density of states, spin-polarised): 3.6 min on 16 vCPUs (Intel Xeon).", "r²SCAN+SOC single point with density of states (32 atoms, 24 k-points, 192-point k-mesh for the density of states): 4.7 min on 16 vCPUs (AMD EPYC).", "Together these used 14 vCPU-hours."]}}